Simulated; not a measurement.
{"formula": "VCoGe", "space_group": "Pnma", "property": "altermagnetism and spin splitting", "method": {"name": "r²SCAN", "program": "dft", "known_error": "Its classing of a given order agreed with a second analysis for all 137 antiferromagnets in our tests, so it is as sure as the calculated order and structure."}, "notes": ["The remaining notes are on the crystal's structure and ground state.", "r²SCAN puts the magnetic metals Cr, Fe and Co too low in energy beside many of their compounds, so one that has been made can seem unstable, most of all where that element is among its competing phases.", "r²SCAN can give a metal moments that are too large, or that the real one lacks, and can choose the wrong order.", "r²SCAN's large moments on V made several metals' volumes over 5% too large in our tests."], "caution": "The crystal's structure or ground state is in some doubt; see the notes after the results.", "values": {"is_altermagnet": false, "largest_spin_moment_within_a_sphere_μB": 1.51, "best_other_order_less_best_altermagnet_meV_per_magnetic_atom": -2.8}, "structure": {"cell": {"a": 5.965, "b": 3.775, "c": 6.912}, "sites": [["V", "4c", 0.0232, 0.25, 0.1863], ["Co", "4c", 0.1481, 0.25, 0.5507], ["Ge", "4c", 0.264, 0.25, 0.8761]], "relaxed_in": "r²SCAN", "starting_structure": "a calculated one from the Materials Project"}, "ground_state": {"method": "r²SCAN", "program": "dft", "energy_above_hull_meV_per_atom": 97, "magnetic_order": "antiferromagnetic"}, "notes_on_the_results": {"notes": ["In the calculated order, spins are opposed in all of the Co–V pairs at 2.63 Å and in half of the Co–Co pairs at 2.68 Å. The real crystal's pattern can be another.", "It isn't an altermagnet, since a translation takes one spin's atoms to the other's, which makes the two spins' bands the same at every k-point. Of the orders that were searched, the best altermagnet lies within 4 meV per V or Co atom of it, which is too close to rank. That compares the best order of each sort on the structure and k-points of the search's rougher runs, and so leaves out what each gains by relaxing.", "The remaining notes are on the crystal's structure and ground state.", "The crystal lies 97 meV per atom above another structure of this formula, one from Alexandria in space group F-43m.", "In its magnetic order, a distortion strains the crystal by up to 0.5% and shifts atoms by up to 0.02 Å, which is averaged out in the structure that is given."]}}